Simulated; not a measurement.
{"formula": "La6AgSe5", "space_group": "C2/m", "property": "plasma frequency and Fermi velocity", "method": {"name": "r²SCAN+rVV10", "program": "The DFT code and BoltzTraP2 26.3.1", "known_error": "In our tests on 28 metals, its plasma frequencies missed the measured ones by 13% in the median and were mostly too high, most of all in the magnets Fe and FeSn, at 1.7 and 2.6 times the measured."}, "notes": ["BoltzTraP2 interpolated the bands from 1241 irreducible k-points. The sums over the Fermi surface are at 300 K, without spin–orbit coupling. The plasma frequency is Drude's, unscreened. All electrons are taken to have one mean free path λ, which isn't calculated. Correlations that make electrons heavier are left out."], "values": {"plasma_frequency_eV": 2.16, "rms_fermi_velocity_1e5_m_per_s": 2.92, "resistivity_times_mean_free_path_1e-16_ohm_m2": 33.3, "lowest_plasma_frequency_eV": 1.99, "highest_plasma_frequency_eV": 2.32, "resistivity_times_mean_free_path_along_best_axis_1e-16_ohm_m2": 29.1, "resistivity_times_mean_free_path_along_worst_axis_1e-16_ohm_m2": 38.1}, "structure": {"cell": {"a": 7.495, "b": 12.963, "c": 7.479, "beta": 109.5}, "sites": [["Ag", "2a", 0, 0, 0], ["La", "4i", 0.2541, 0, 0.7471], ["La", "8j", 0.2468, 0.3305, 0.7474], ["Se", "2d", 0, 0.5, 0.5], ["Se", "4g", 0, 0.3339, 0], ["Se", "4h", 0, 0.1662, 0.5]], "relaxed_in": "r²SCAN+rVV10", "starting_structure": "a calculated one from the Alexandria database"}, "ground_state": {"method": "r²SCAN+rVV10", "program": "dft", "energy_above_hull_meV_per_atom": 23, "magnetic_order": "none"}, "notes_on_the_results": {"notes": ["The plasma frequency is 2.32 eV at 7° from [101], 2.16 at 7° from [10−1] and 1.99 along b, with a root mean square of 2.16. On their own k-mesh, these sums have 0.60 states per eV and atom at the Fermi level.", "The resistivity times λ is 29.1 × 10⁻¹⁶ Ω m² at 3° from [101], 33.8 at 3° from [10−1] and 38.1 along b, with a harmonic mean of 33.3."]}, "run_times": {"this_property": ["r²SCAN+rVV10 single point with band energies, 7 runs (12 atoms, 135 k-points): from 17 s (bands at 77 k-points) to 1.8 min (bands at 1,241 k-points) on 16 vCPUs (AMD EPYC), summing to 5.9 min.", "BoltzTraP2, band interpolation and Boltzmann transport, 4 runs (12 atoms, 7 bands): from 3 s (77 irreducible k-points) to 6 s (1,241 irreducible k-points) on 4 vCPUs (Intel Xeon), summing to 15 s.", "Together these used 96 vCPU-minutes."]}}